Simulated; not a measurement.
{"formula": "Ag4MgMo2Te8O24", "space_group": "P1", "property": "band gap", "method": {"name": "HSE06, without phonons or spin–orbit coupling", "program": "dft", "known_error": "In our one test on a magnet of a 4d or 5d metal HSE06's gap was about 2 eV wider than the measured one, and in 44 magnetic insulators of 3d metals it missed by 0.7 eV on average."}, "notes": ["The least direct gap is taken within one spin.", "Spin–orbit coupling, which is left out, may change this gap.", "An atomic sphere holds only a third to three quarters of a 4d or 5d ion's spin.", "Coordinates of k are in the reciprocal axes of the conventional cell.", "The remaining notes are on the crystal's structure and ground state.", "The gap in r²SCAN+U may be too narrow, but a U on Mo or W can also open a gap in a crystal that is really a metal.", "r²SCAN+U can choose the wrong magnetic order, or give one to a crystal that really has none.", "A U can give moments to a compound with one d electron that really has none, as it does the metal SrVO₃, and VO₂, whose ions really pair."], "caution": "Some of these results are doubtful; see the notes after them.", "values": {"band_gap_eV": 2.45, "gap_type": "between opposite spins", "valence_top_at": "zone-boundary point k = (0.5, −0.5, 0)", "conduction_bottom_at": "zone-boundary point k = (0.5, 0, 0)", "least_direct_gap_eV": 2.5, "least_direct_gap_at": "zone-boundary point k = (0, 0.5, 0)", "band_gap_with_spin_orbit_eV": null, "sizes_of_the_largest_moments_within_atomic_spheres_μB": {"Mo": 0.42}}, "structure": {"cell": {"a": 5.593, "b": 9.311, "c": 11.802, "alpha": 102.3, "beta": 91.32, "gamma": 107.86}, "sites": [["Ag", "1a", 0, 0, 0], ["Ag", "1a", -0.035, 0.8591, 0.5484], ["Ag", "1a", 0.4496, 0.8612, 0.0236], ["Ag", "1a", 0.5051, 0.93, 0.2659], ["Mg", "1a", 0.5237, 0.0215, 0.5525], ["Mo", "1a", 0.3335, 0.4331, 0.0196], ["Mo", "1a", 0.6649, 0.4451, 0.5454], ["Te", "1a", 0.0693, 0.2704, 0.6857], ["Te", "1a", 0.1833, 0.1419, 0.375], ["Te", "1a", 0.3279, 0.6238, 0.3762], ["Te", "1a", 0.4877, 0.1258, 0.8365], ["Te", "1a", 0.4985, 0.7548, 0.7224], ["Te", "1a", 0.7065, 0.2663, 0.1892], ["Te", "1a", 0.8446, 0.721, 0.1839], ["Te", "1a", 0.9117, 0.6001, 0.8726], ["O", "1a", 0.0077, 0.7324, 0.0289], ["O", "1a", 0.1043, 0.4001, 0.1154], ["O", "1a", 0.1375, 0.4812, 0.9012], ["O", "1a", 0.2117, 0.95, 0.3892], ["O", "1a", 0.2518, 0.2126, 0.9231], ["O", "1a", 0.3031, 0.9263, 0.8502], ["O", "1a", 0.3352, 0.1092, 0.6841], ["O", "1a", 0.3385, 0.4143, 0.6412], ["O", "1a", 0.3733, 0.1508, 0.2328], ["O", "1a", 0.3628, 0.7743, 0.5134], ["O", "1a", 0.4097, 0.4635, 0.4229], ["O", "1a", 0.4903, 0.2173, 0.4783], ["O", "1a", 0.5181, 0.6589, 0.0984], ["O", "1a", 0.5988, 0.4158, 0.1406], ["O", "1a", 0.63, 0.4583, 0.9118], ["O", "1a", 0.6702, 0.1245, 0.0497], ["O", "1a", 0.6612, 0.729, 0.3414], ["O", "1a", 0.6749, 0.7676, 0.8651], ["O", "1a", 0.6751, 0.9529, 0.6976], ["O", "1a", 0.7335, 0.664, 0.6364], ["O", "1a", 0.8395, 0.3941, 0.6731], ["O", "1a", 0.8726, 0.9313, 0.2], ["O", "1a", 0.9051, 0.4787, 0.4569], ["O", "1a", 0.9245, 0.1282, 0.5377]], "relaxed_in": "r²SCAN+U (U = 2.7 eV on Mo)", "starting_structure": "a calculated one from the Materials Project"}, "ground_state": {"method": "r²SCAN+U", "program": "dft", "energy_above_hull_meV_per_atom": 60, "band_gap_eV": 1.94, "band_gap_with_spin_orbit_eV": 1.93, "magnetic_order": "ferrimagnetic", "kind_of_order_is_decided_in_this_method": false}, "notes_on_the_results": {"notes": ["The valence top is in the spin of the negative moments, and the conduction bottom in the other.", "HSE06 can hold up moments and open a false gap in a compound of a 4d or 5d metal that is really a metal, as many ruthenates and molybdates are.", "HSE06 with spin–orbit coupling isn't set up here for magnets. The change that the coupling makes in r²SCAN+U would leave a gap of 2.44 eV, but what it does to this partly filled shell there needn't hold in HSE06.", "The remaining notes are on the crystal's structure and ground state.", "The crystal's relaxation moved far from the starting structure.", "Started from a learned potential's guess instead, DFT relaxes the crystal into another form, with space group P1 and 14.73 Å³ per atom, which is 9 meV per atom lower, and which the energy above the hull doesn't count.", "Its opposed Mo moments are equal, as in an antiferromagnet, and it counts as ferrimagnetic only because no symmetry relates their sites."]}, "run_times": {"this_property": ["HSE06 single point with band energies (39 atoms, 18 k-points, bands at 7 k-points, spin-polarised): 3.7 min on 32 vCPUs (Intel Xeon)."]}}